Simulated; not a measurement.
{"formula": "Rb2PuS3", "space_group": "C2/m", "property": "effective masses", "method": {"name": "r²SCAN+rVV10 without spin–orbit coupling or phonons, as the bare bands' conductivity masses, averaged over each edge's carriers at 300 K", "program": "The DFT code and BoltzTraP2 26.3.1"}, "notes": ["A carrier's mass is the harmonic mean over directions.", "The distance to the next band is the least at one k-point, among the states within 0.1 eV of the edge.", "A density-of-states mass is that of one band with both spins which would hold as many carriers.", "The moments are held in their order, which a real crystal may have lost at 300 K. Another order, even of nearly the same energy, can halve or double a heavy mass.", "Values are capped at 50 mₑ. A heavier mass is only rough, and the interpolation's noise can make it far too light.", "In reality an actinide's 5f bands are much changed by spin–orbit coupling and by correlation, which are left out, so the figures for any edge that is made of them are only a rough guide.", "Coordinates of k are in the reciprocal axes of the conventional cell.", "The remaining notes are on the crystal's structure and ground state.", "A partly filled 5f shell has several states in r²SCAN, and a calculation can end in one that is up to 0.1 eV per atom above the lowest, with another gap and another ranking of the magnetic orders.", "r²SCAN puts the filled 5f levels of plutonium too high and the empty ones too low, so the real gap may be much wider than r²SCAN's.", "With spin–orbit coupling a gap in r²SCAN+rVV10 is usually too narrow, so it needn't be nearer the real one than the gap without.", "r²SCAN+rVV10 can choose the wrong magnetic order, or give one to a crystal that really has none."], "caution": "Some of these results are doubtful; see the notes after them.", "values": {"electron_mass_mₑ": 12, "electron_masses_by_direction_mₑ": {"along a": 5.3, "along b": 20, "normal to the ab plane": "over 50"}, "electron_density_of_states_mass_mₑ": 7.7, "effective_density_of_conduction_states_at_300_K_per_cm3": 5.4e+20, "conduction_bottom_at": "Γ", "distance_to_the_next_conduction_band_of_its_spin_eV": 0.06, "distance_to_the_conduction_bottom_of_the_other_spin_eV": 1.32, "hole_mass_mₑ": 7.0, "hole_masses_by_direction_mₑ": {"along b": 4.8, "at 2° from a": 6.4, "at 2° from the normal to the ab plane": 15}, "hole_density_of_states_mass_mₑ": 5.9, "effective_density_of_valence_states_at_300_K_per_cm3": 3.6e+20, "valence_top_at": "zone-boundary point k = (0, 1, 0)", "distance_to_the_next_valence_band_of_its_spin_eV": 0.0, "distance_to_the_valence_top_of_the_other_spin_eV": 0.51}, "structure": {"cell": {"a": 7.323, "b": 12.767, "c": 7.966, "beta": 108.41}, "sites": [["Rb", "2a", 0, 0, 0], ["Rb", "2d", 0, 0.5, 0.5], ["Rb", "4g", 0, 0.3499, 0], ["Pu", "4h", 0, 0.1679, 0.5], ["S", "4i", 0.1827, 0, 0.6931], ["S", "8j", 0.2398, 0.1929, 0.2998]], "relaxed_in": "r²SCAN+rVV10", "starting_structure": "a calculated one from the Alexandria database"}, "ground_state": {"method": "r²SCAN+rVV10", "program": "dft", "energy_above_hull_meV_per_atom": 0, "magnetic_order": "ferromagnetic", "kind_of_order_is_decided_in_this_method": false}, "notes_on_the_results": {"notes": ["Electrons, whose edge lies at Γ: 5.30 mₑ along a, 19.8 along b and 240 normal to the ab plane, with a harmonic mean of 12.3. Their density-of-states mass, that of one band with both spins which would hold as many carriers as all their valleys do, is 7.73 mₑ. At the edge's own wavevector, the next band of its spin lies 0.14 eV higher. Among the states within 0.1 eV of the edge, that vertical distance falls to about 0.06 eV. The other spin's edge lies about 1.32 eV higher.", "The gap of these bands, 0.67 eV, is well under HSE06's, 1.61, so their edges may be other states than the real ones, or have other shapes.", "The remaining notes are on the crystal's structure and ground state.", "The ground state's moments on plutonium are the spins alone, without the orbital moments that spin–orbit coupling brings. The real moments on plutonium, and their order, may be quite different, or they may vanish.", "The magnetic order is undecided, since the lowest states are too close to rank with confidence."], "on_the_method": {"known_error": "We have no test on magnets or on bands as narrow as its electrons' and holes', whose masses depend strongly on the functional, and whose real carriers often hop as small polarons."}}, "run_times": {"this_property": ["r²SCAN+rVV10 single point with band energies, 6 runs (12 atoms, 120 k-points, spin-polarised): from 41 s (bands at 53 k-points) to 2.8 min (bands at 296 k-points) on 16 vCPUs, summing to 9.6 min.", "BoltzTraP2, band interpolation and Boltzmann transport (12 atoms, 9 bands, 572 irreducible k-points): 6 s on 4 vCPUs (Intel Xeon).", "Together these used 2.6 vCPU-hours."]}}